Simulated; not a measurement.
{"formula": "YScO3", "space_group": "Ibca", "property": "core-level shift in X-ray photoemission", "of": {"line": "O 1s", "reference": "IrO₂, in space group 136"}, "method": {"name": "r²SCAN without spin–orbit coupling, with a core electron taken out of one atom in a supercell of 40 atoms, and the valence electrons relaxed (ΔSCF). Our own script subtracts the reference crystal's result", "program": "VASP 6.6.1, with our DFT code and pydefect 0.10.1 for a charged supercell's images", "known_error": "In our tests on 16 lines of oxides with a gap, 11 shifts were 0.4 to 1.5 eV above the measured ones, by 1.1 on average, and the others, which were Ti's and those of the narrow-gap Bi₂O₂Se, were up to 0.8 below them."}, "notes": ["The hole leaves the supercell charged. The screening part includes a correction of +0.64 eV for its periodic images, with the electrons' permittivity of 4.0 that our DFT code gives in r²SCAN.", "Counted from the valence band's top, as the known error's measurements of such crystals are too, a shift tells as much of that top as of the atom's charge. Counted from the Fermi level, as most spectra are, the line would lie higher by up to that top's real distance from the conduction band. The top is r²SCAN's, whose error differs between kinds of state, so a small shift between two crystals with unlike tops may be the functional's.", "The sites of O are numbered as the structure lists them, and a value without a site is the mean over its atoms.", "A positive shift is a higher binding energy than the reference's. The initial-state part is from the level's depth in the ground state, and the screening part is positive where the hole is screened less well than in the reference. Satellites, vibrations and surfaces are left out.", "The level's depth is from the crystal's own cell, and the screening part from two runs of the supercell with the same settings, with the hole and without. There the hole's atom is a species of its own, and the others may have softer PAW files.", "The reference was calculated at its measured structure.", "The remaining notes are on the crystal's structure and ground state.", "The gap in r²SCAN is typically 20 to 30% too narrow, by our tests."], "caution": "The crystal's structure or ground state is in some doubt; see the notes after the results.", "values": {"binding_energy_from_the_valence_band_top_eV": 527.57, "binding_energy_shift_eV": -2.43, "initial_state_part_eV": -4.06, "screening_part_eV": 1.63, "binding_energy_from_the_valence_band_top_by_site_eV": {"O1": 527.58, "O2": 527.5, "O3": 527.64}, "binding_energy_shift_by_site_eV": {"O1": -2.42, "O2": -2.5, "O3": -2.36}, "initial_state_part_by_site_eV": {"O1": -4.05, "O2": -4.1, "O3": -4.03}, "screening_part_by_site_eV": {"O1": 1.62, "O2": 1.6, "O3": 1.66}, "counted_from": "the valence band's top", "reference_counted_from": "the Fermi level"}, "structure": {"cell": {"a": 10.187, "b": 10.213, "c": 10.293}, "sites": [["Y", "8d", 0.25, 0.0322, 0], ["Y", "8e", 0, 0.25, 0.0361], ["Sc", "8b", 0.25, 0.25, 0.25], ["Sc", "8c", 0.4626, 0, 0.25], ["O", "16f", 0.1098, 0.1505, 0.8744], ["O", "16f", 0.1163, 0.1082, 0.1616], ["O", "16f", 0.1577, 0.1224, 0.6182]], "relaxed_in": "r²SCAN", "starting_structure": "an ordered model of a disordered alloy, made by putting other elements into a structure from the Materials Project or the Crystallography Open Database and relaxing it with the learned potential PET-OMat"}, "ground_state": {"method": "r²SCAN", "program": "our DFT code", "energy_above_hull_meV_per_atom": 38, "magnetic_order": "none"}, "notes_on_the_results": {"notes": ["The remaining notes are on the crystal's structure and ground state.", "Another structure of this formula, one from the Materials Project in space group Pnma, lies 23 meV per atom below the crystal."]}, "run_times": {"this_property": ["Our DFT code, r²SCAN DFPT permittivity and Born charges with their ground state (40 atoms, 3×3×3 k-mesh, further k-points of its own for the field's response): 45 s on 16 vCPUs (AMD EPYC).", "pydefect, image-charge correction: 2 s on 4 vCPUs (Intel Xeon).", "Its runs, timed or not, include those on its reference."]}}